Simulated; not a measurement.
{"formula": "HoSI", "space_group": "Pmmn", "property": "Raman spectrum", "method": {"name": "harmonic modes at Γ, from force constants by displacements in r²SCAN+rVV10, and Born charges and Raman tensors by perturbation theory in r²SCAN, with Placzek's formula for a powder's areas at 532 nm and 300 K, off resonance", "program": "Our DFT code, with our own scripts for the modes, their symmetries and their areas", "known_error": "In our tests on 40 insulators, half of 110 measured Raman lines were met within 1.4%, and nine in ten within 7%; the line of largest area was the one that is measured strongest in 8 of 10 crystals (whose spectra we took from memory), and no efficiency was set against a measured one."}, "notes": ["Strongest means of largest area. Widths aren't calculated, and a narrow line may stand taller.", "Only a few kinds of bond are examined in naming a mode's motion, so it may also stretch others.", "Our tests of these vibrations against measurement had no crystal with a partly filled 4f shell in the core.", "The values leave out spin–orbit coupling.", "The remaining notes are on the crystal's structure and ground state.", "Ho is calculated as trivalent, with its 4f electrons held in the core, so their moment and levels are left out. Its PAW file is pslibrary's, regenerated with an added f projector that was set by agreement with VASP.", "The gap in r²SCAN+rVV10 is usually too narrow, but the 4f levels that are left out, above all Pr's and Tb's, can really lie inside a wide gap, and make the real one narrower still.", "With spin–orbit coupling a gap in r²SCAN+rVV10 is usually too narrow, so it needn't be nearer the real one than the gap without.", "The ground state's values with spin–orbit coupling are our DFT code's without it, plus the changes that VASP finds in r²SCAN, since our DFT code can't add it with our PAW files that hold 4f electrons in the core."], "caution": "Some of these results are doubtful; see the notes after them.", "structure": {"origin_choice": 2, "cell": {"a": 4.133, "b": 5.307, "c": 9.135}, "sites": [["Ho", "2a", 0.25, 0.25, 0.1209], ["S", "2b", 0.25, 0.75, 0.0724], ["I", "2b", 0.25, 0.75, 0.6393]], "relaxed_in": "r²SCAN+rVV10", "starting_structure": "a calculated one from the Materials Project"}, "values": {"lines_allowed_by_symmetry": 9, "strongest_line_cm-1": 160, "strongest_line_percent_of_area": 40, "strongest_line_efficiency_1e-9_per_cm_per_sr": 390, "total_efficiency_1e-9_per_cm_per_sr": 970, "lines": [{"frequency_cm-1": 46, "symmetry": "B3g", "area_percent_of_strongest": null, "kinetic_energy_and_motion": "I 100%"}, {"frequency_cm-1": 58, "symmetry": "B2g", "area_percent_of_strongest": "<1", "kinetic_energy_and_motion": "I 54%, Ho 44%"}, {"frequency_cm-1": 69, "symmetry": "Ag", "area_percent_of_strongest": 44, "kinetic_energy_and_motion": "I 54%, Ho 41%"}, {"frequency_cm-1": 87, "symmetry": "B3g", "area_percent_of_strongest": 18, "kinetic_energy_and_motion": "Ho 96%"}, {"frequency_cm-1": 104, "symmetry": "B2g", "area_percent_of_strongest": 5, "kinetic_energy_and_motion": "Ho 52%, I 46%"}, {"frequency_cm-1": 160, "symmetry": "Ag", "area_percent_of_strongest": 100, "kinetic_energy_and_motion": "Ho 49%, I 46%"}, {"frequency_cm-1": 217, "symmetry": "Ag", "area_percent_of_strongest": 59, "kinetic_energy_and_motion": "S 90%; stretches Ho–S"}, {"frequency_cm-1": 235, "symmetry": "B2g", "area_percent_of_strongest": "<1", "kinetic_energy_and_motion": "S 96%; stretches Ho–S"}, {"frequency_cm-1": 317, "symmetry": "B3g", "area_percent_of_strongest": 21, "kinetic_energy_and_motion": "S 97%; stretches Ho–S"}], "optical_modes_by_where_symmetry_allows_them": {"Raman": "3Ag + 3B2g + 3B3g", "infrared": "2B1u + 2B2u + 2B3u"}, "mean_electronic_permittivity": 4.59}, "ground_state": {"method": "r²SCAN+rVV10", "program": "our DFT code", "energy_above_hull_meV_per_atom": 0, "magnetic_order_without_4f_moments": "none"}, "notes_on_the_results": {"notes": ["Its lines under 50 cm⁻¹ aren't counted among the strongest, in the shares or in the efficiencies. They lie close to the laser's own line, and their areas go nearly as the inverse square of an unsure frequency. As calculated, and in percent of the strongest line above 50 cm⁻¹, the area is 106 at 46 cm⁻¹.", "In the vibration at 160 cm⁻¹, with the largest move of an atom taken as 0.1 Å, the first-order changes of length include +0.01 to +0.03 Å for Ho–S (2.69 to 2.72 Å long, and changing most at 2.69) and −0.14 Å for Ho–I (3.01 Å long).", "With a least direct gap of only 2.93 eV in r²SCAN+rVV10, the Raman strengths are rough, and in our test a gap of 1.2 eV gave ZnO the wrong strongest line. They grow fast as a gap narrows, so any error in the gap shows in them, and a laser of 2.33 eV that is near the real gap, or above it, gives other strengths, by resonance.", "A separate calculation of its harmonic spectrum, by frozen waves, found no imaginary mode at its own wavevectors.", "The remaining notes are on the crystal's structure and ground state.", "The ground state's band edges weren't searched for again with spin–orbit coupling, so its gap with that may be too wide."]}, "run_times": {"this_property": ["Our DFT code, r²SCAN+rVV10 finite-difference Γ-point phonons with their ground state (6 atoms, 105 k-points): 1.8 min on 16 vCPUs (AMD EPYC).", "Our DFT code, r²SCAN DFPT permittivity and Born charges with their ground state (6 atoms, 105 k-points, 192-point k-mesh for the field's response in a reduced basis, 576-point k-mesh for the sum of the electric susceptibility): 73 s on 16 vCPUs (AMD EPYC).", "Our DFT code, r²SCAN DFPT Raman tensors and χ⁽²⁾ with their ground state (6 atoms, 90 k-points, 576-point non-uniform k-mesh for the field's response in a reduced basis): 5.2 min on 16 vCPUs (AMD EPYC).", "Together these used 2.2 vCPU-hours."]}}